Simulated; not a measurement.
{"formula": "CaFeSi2O6", "space_group": "P-1", "property": "relaxed structure and ground state", "method": {"name": "PBEsol", "program": "dft", "in_general": "The crystal is relaxed with density functional theory in a plane-wave PAW code, using PBEsol, a GGA functional, with spin. DFT starts from a learned potential's guess (PET-MAD or PET-OMat) where that lies near the starting structure, and from the starting structure too where the guess goes far. A few collinear magnetic orders are tried wherever a moment survives, and the relaxation keeps the starting symmetry unless such an order lowers it. All this is at 0 K, for perfectly ordered crystals, without zero-point energy, spin–orbit coupling, a Hubbard U or long-range dispersion forces."}, "notes": ["The crystal began in space group C2/c with 20 atoms in the primitive cell, and lost some of that symmetry."], "caution": "Some of these results are doubtful; see the notes after them.", "structure": {"cell": {"a": 5.185, "b": 6.61, "c": 6.676, "alpha": 83.16, "beta": 80.57, "gamma": 78.35}, "sites": [["Ca", "2i", 0.2405, 0.1936, 0.2975], ["Fe", "2i", 0.2831, 0.5798, 0.9238], ["Si", "2i", 0.2329, 0.1183, 0.8096], ["Si", "2i", 0.2686, 0.6943, 0.3916], ["O", "2i", 0.0085, 0.8772, 0.3307], ["O", "2i", 0.1436, 0.2934, 0.9692], ["O", "2i", 0.1811, 0.6187, 0.6241], ["O", "2i", 0.3347, 0.8838, 0.8955], ["O", "2i", 0.338, 0.5229, 0.2281], ["O", "2i", 0.4872, 0.1701, 0.6292]], "relaxed_in": "PBEsol", "starting_structure": "a measured one from the Crystallography Open Database", "before_relaxation": {"space_group": "C2/c", "cell": {"a": 9.845, "b": 9.029, "c": 5.245, "beta": 104.78}, "sites": [["Ca", "4e", 0, 0.1997, 0.25], ["Fe", "4e", 0, 0.5925, 0.25], ["Si", "8f", 0.2122, 0.0924, 0.7675], ["O", "8f", 0.1196, 0.4099, 0.1523], ["O", "8f", 0.1372, 0.2464, 0.6768], ["O", "8f", 0.1499, 0.0197, 0.0074]]}}, "values": {"volume_Å3_per_atom": 11.01, "density_g_per_cm3": 3.74, "formation_energy_eV_per_atom": -2.561, "band_gap_eV": 0.35, "least_direct_gap_eV": 0.39, "magnetic_order": "ferromagnetic", "net_spin_moment_μB_per_formula_unit": 4.0, "largest_atomic_spin_moment_μB": 3.37}, "measured": ["Measured at 298 K, in space group C2/c: a = 9.845 Å, b = 9.029 Å, c = 5.245 Å and β = 104.78° (Redhammer, American Mineralogist, 2006; COD 9010072). The relaxed volume is 2.3% smaller. The relaxed crystal is less symmetric than the measured one: its cell's shape differs by strains of up to 2.6%, and its atoms are displaced by up to 0.22 Å."], "notes_on_the_results": {"notes": ["Relaxed CaFeSi₂O₆: space group P-1, 20 atoms in the primitive cell, 11.01 Å³ per atom, 3.74 g/cm³", "Neighbours: Ca has 8 O at 2.30 to 2.71 Å. Fe has 6 O at 2.06 to 2.23 Å and 1 Fe at 2.60 Å [FeO₆ octahedron, angles 82 to 103°]. Si1 and Si2 have 4 O at 1.59 to 1.69 Å [SiO₄ tetrahedron, angles 102 to 118°]. O1 and O6 have 2 Si at 1.67 to 1.69 Å (133 to 137° apart) and 2 Ca at 2.57 to 2.71 Å. O2 and O5 have 1 Si at 1.61 Å, 2 Fe at 2.08 to 2.23 Å and 1 Ca at 2.31 to 2.32 Å. O3 and O4 have 1 Si at 1.59 to 1.60 Å, 1 Fe at 2.06 to 2.13 Å and 1 Ca at 2.30 to 2.35 Å. The shortest Si–Si distance is 3.09 Å, Ca–Si 3.10 Å, Ca–Fe 3.21 Å and Fe–Si 3.27 Å.", "Formation energy: −2.561 eV per atom, from fcc Ca (space group Fm-3m), hcp Fe (space group P6_3/mmc, antiferromagnetic in PBEsol, unlike the real metal; PBEsol puts this form 37 meV per atom lower than bcc Fe), Si (space group Fd-3m) and O₂ molecules.", "Magnetism: undecided, since an order that lay near or below parallel spins in rougher runs has no final run on this structure. The results here are for the lowest that has one, which is ferromagnetic, with a net moment of 4.00 μB per formula unit (μ₀M = 0.423 T). The moments within atomic spheres, whose radii are about 0.4 of each atom's shortest bond and so grow with it, are Fe 3.37, O5 0.08, O2 0.07, O3 0.04, O4 0.05 μB.", "This is the lowest state found from 11 collinear starts. On the structure to which parallel spins first relaxed, rougher runs with fewer k-points give the states these energies in meV per Fe, by the share of Fe–Fe pairs that are opposed: none at 2.95 Å, all at 5.85 Å and all at 6.64 Å, −3.3; none at 2.95 Å, half at 5.85 Å and half at 6.64 Å, −1.7; parallel, 0; half at 2.95 Å, all at 5.85 Å and half at 6.64 Å, +103; all at 2.95 Å, all at 5.85 Å and none at 6.64 Å, +230. With each relaxed and with the full k-points, the best other state lies 1.3 meV per Fe higher. The list leaves out further states, from +103 up.", "Parallel spins gain 10.9 meV per Fe by a distortion that changes the crystal's symmetry, to which an opposed order led.", "Another order, which lay 3.3 meV per Fe below parallel spins in the rougher runs, has no final run on this state's structure. So their lead may be smaller, and none is counted.", "Band gap (PBEsol): 0.35 eV, indirect, from Γ to a point near k = (−0.18, 0.09, 0.41). Both edges belong to the minority spin. The least direct gap within one spin is 0.39 eV, at Γ. Here k is in the reciprocal axes of the conventional cell."], "on_the_method": {"caveats": ["Another order, which lay 3.3 meV per Fe below parallel spins in the rougher runs, has no final run on this state's structure. So their lead may be smaller, and none is counted."]}}, "run_times": {"this_calculation": ["PBEsol single point, 5 runs (20 atoms): from 6 s (60 k-points, light settings) to 34 s (60 k-points, spin-polarised, light settings) on 4 vCPUs, summing to 1.8 min.", "PBEsol single point, 17 runs (spin-polarised): from 6 s (40 atoms, 32 k-points, light settings) to 93 s (40 atoms, 96 k-points) on 16 vCPUs, summing to 7.0 min.", "PBEsol relaxation, 3 runs (spin-polarised): from 74 s (20 atoms, 90 k-points, 10 steps) to 2.3 min (40 atoms, 48 k-points, 8 steps) on 16 vCPUs, summing to 5.7 min.", "PBEsol single point with band energies, 3 runs (20 atoms, 175 k-points, spin-polarised): from 17 s (bands at 38 k-points) to 30 s (bands at 15 k-points) on 16 vCPUs (AMD EPYC), summing to 77 s.", "Together these used 3.8 vCPU-hours."]}}